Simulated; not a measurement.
{"property": "migration barrier, by several methods", "host": "ZrSiO4", "host_structure": "zircon-type", "defect": "interstitial Cu", "charge": 2, "unpaired_electrons": 1, "definition": "The highest point of the lowest path that was found on which the guest can travel without end in at least one direction, counted from the defect's lowest form (a form is a relaxed local minimum), at a fixed charge and spin. As for diffusion in equilibrium, the path needn't pass through that form, though a guest that starts there has to get out of it first. The guest may take a host atom's site while that atom stays beside it (within 3.3 Å for the lowest form, unless the path has a lower one, and about 4.7 Å on the way, or 0.3 Å more in the larger cell). It leaves out the energy to form the defect, and any trapping at others. That path is r²SCAN's, for travel along [0 0 1]. A rough first look in r²SCAN tried the charges +2, +1 and 0. This one was taken as the lowest of those over part of the gap. It needn't be the stable one at a given Fermi level.", "in_every_method": "The structures are r²SCAN's, in fixed supercells on the host's r²SCAN lattice, and the other methods' values are at those. A method shares the doubts of those that it builds on. There is no zero-point, thermal or spin–orbit term, and the two functionals have no added dispersion term. The number of unpaired electrons is held. A charged cell has a uniform background, and no correction, which would nearly cancel in a barrier.", "check_against_measurements": "The only measured barriers of interstitials in oxides were of H, Li and He in TiO₂, SnO₂ and In₂O₃. The methods agreed far better with each other than with those. The search can miss a lower form or path, which no later method would mend, and a measured barrier can include trapping or be along a harder direction.", "methods": [{"method": "r²SCAN", "program": "dft", "how": "Plane-wave PAW DFT, on the host's r²SCAN lattice, with the supercell fixed and all atoms free. Forms were relaxed from many starts and joined by climbing-image elastic bands, in r²SCAN at 420 eV, in 96 sites with one mean-value k-point. The search then went on from its low forms and hops in 324 sites with the Γ point. In all it took 67 relaxations and 33 bands in r²SCAN. r²SCAN's barrier is from single points on the deciding structures, at 520 eV with one mean-value k-point. Those runs were made earlier, and aren't among the times below.", "known_error": "It missed 5 measured barriers in oxides by 0.42 eV on average (at worst 1.16 too low).", "barrier_eV": 0.31}, {"method": "HSE06", "program": "dft", "how": "r²SCAN's value, plus the change from r²SCAN to HSE06 in self-consistent single points, in 96 sites at 520 eV with one mean-value k-point.", "known_error": "It missed 5 measured barriers in oxides by 0.44 eV on average (at worst 1.17 too low).", "barrier_eV": 0.31}, {"method": "RPA+ on r²SCAN's orbitals", "program": "dft", "how": "r²SCAN's value, plus the change from r²SCAN to exact exchange with random-phase correlation and a local short-range correction, evaluated once on r²SCAN's orbitals. That is for the whole cell of 96 sites at 500 eV, without the cores' correlation, at the one k-point (½, ½, 0).", "known_error": "It missed 5 measured barriers in oxides by 0.47 eV on average (at worst 1.16 too low). Another k-point moved its change by up to 0.24 eV in a test with a small gap, and by 0.03 or less in four others.", "barrier_eV": 0.29, "each_run_with_its_scf": ["27.8 minutes on 32 vCPUs, with 28 GiB", "25.9 minutes on 32 vCPUs, with 28 GiB"]}, {"method": "RPA+ on HSE06's orbitals", "program": "dft", "how": "HSE06's value, plus the change from HSE06 to exact exchange with random-phase correlation and a local short-range correction, evaluated once on HSE06's orbitals. That is for the whole cell of 96 sites at 500 eV, without the cores' correlation, at the one k-point (½, ½, 0).", "known_error": "It missed 5 measured barriers in oxides by 0.47 eV on average (at worst 1.16 too low). Other k-points moved its change by up to 0.05 eV in five hops in Si and Ge.", "barrier_eV": 0.31, "each_run_with_its_scf": ["37.3 minutes on 32 vCPUs, with 41 GiB", "39.3 minutes on 32 vCPUs, with 41 GiB"]}, {"method": "CCSD(T) embedded in RPA+", "program": "dft", "how": "The value in RPA+ on HSE06's orbitals, plus the change when coupled cluster with singles, doubles and perturbative triples replaces it for 49 electrons on and around 1 Cu and 4 O, in the same cell and at the same k-point. It keeps about 8 to 11 virtual natural orbitals for each occupied one, with an MP2 correction for more. The rest of the crystal stays in RPA+.", "known_error": "It missed 5 measured barriers in oxides by 0.46 eV on average (at worst 1.13 too low). A larger region or more virtual orbitals moved it by up to 0.03 eV in five simple closed-shell hops.", "barrier_eV": 0.3, "each_run_with_its_scf_and_rpa": ["102.2 minutes on 60 vCPUs, with 63 GiB", "101.3 minutes on 60 vCPUs, with 78 GiB"]}], "warnings_in_those_runs": {"correlation_precision": "With these settings, the correlated method runs partly below double precision."}, "structures": {"about": "r²SCAN's places in the smaller cell, in Å, of the atoms near the change, at the minimum and then at the saddle, where like atoms are paired by nearness. The saddle needn't lie beside the minimum, so the arrows needn't show a single hop, and an atom's periodic image may be nearer to the guest than the place that is shown. A star marks CCSD(T)'s region.", "unit_cell_ang": [[6.624, 0.0, 0.0], [0.0, 6.624, 0.0], [0.0, 0.0, 5.988]], "supercell_ang": [[-6.624, 6.624, 5.988], [6.624, -6.624, 5.988], [6.624, 6.624, -5.988]], "atoms": ["Cu* 0.00 0.00 0.00 → -0.09 -0.12 -0.73", "O* 0.24 1.83 -0.25 → 0.21 1.73 -0.30", "O* 0.23 -1.82 0.29 → 0.24 -1.76 0.19", "O* 1.37 -0.42 -1.62 → 1.55 -0.45 -1.65", "O* -1.79 -0.42 -1.13 → -1.94 -0.42 -1.16", "O -1.76 0.42 1.17 → -1.82 0.44 1.15", "O 1.39 0.43 1.69 → 1.43 0.41 1.77", "Si 1.55 -1.79 -0.74 → 1.62 -1.83 -0.73", "Si 1.55 1.78 0.79 → 1.48 1.69 0.78", "O -0.65 1.67 -2.61 → -0.65 1.61 -2.61", "Zr -1.99 1.77 -0.77 → -2.02 1.80 -0.73", "Zr -1.99 -1.77 0.81 → -1.97 -1.72 0.82", "Si -1.86 -1.66 -2.22 → -1.90 -1.69 -2.24", "Zr 1.48 1.71 -2.26 → 1.51 1.76 -2.27", "O -0.63 -1.68 -3.28 → -0.62 -1.64 -3.22", "O -0.65 -1.67 2.66 → -0.65 -1.66 2.65", "O 2.68 1.74 -0.33 → 2.66 1.72 -0.32", "O 2.68 -1.75 0.38 → 2.71 -1.78 0.42", "Zr 1.48 -1.71 2.31 → 1.47 -1.67 2.31"]}, "run_times": ["r²SCAN single point, in the DFT code, 2 runs (97 atoms): 18 to 19 s each on 16 vCPUs (AMD EPYC).", "HSE06 single point, in the DFT code, 2 runs (97 atoms): 118 to 159 s each on 16 vCPUs (AMD EPYC).", "RPA+ single point on r²SCAN's orbitals, in the DFT code, 2 runs (97 atoms): 1,558 to 1,671 s each on 32 vCPUs (AMD EPYC).", "RPA+ single point on HSE06's orbitals, in the DFT code, 2 runs (97 atoms): 2,240 to 2,359 s each on 32 vCPUs (AMD EPYC).", "CCSD(T) within RPA+ single point on HSE06's orbitals, in the DFT code, 2 runs (97 atoms): 6,082 to 6,132 s each on 60 vCPUs (Intel Xeon)."]}